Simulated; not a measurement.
{"formula": "CaMg3Rh4", "space_group": "P4/mmm", "property": "Bader charges", "method": {"name": "r²SCAN, with Bader's analysis of the density", "program": "our DFT code", "known_error": "In our tests on over 100 crystals, our DFT code's and VASP's mean charges of an element differed by 0.01 e in the median, and by about 0.3 e at most, in perchlorates, where our DFT code's match a calculation with all the electrons."}, "notes": ["A Bader charge is not an oxidation state: in a salt it's usually smaller, and in an alloy it also counts how the atoms share the space.", "Our own script averages the atoms' charges, and gives any maximum of the density on a bond between two like atoms of a non-metal or metalloid to those atoms.", "Electrons between the atoms, as in an electride, count as an atom's unless the density has a maximum there."], "values": {"mean_charges_e": {"Ca": 1.22, "Mg": 1.57, "Rh": -1.48}, "mean_basin_volumes_Å3": {"Ca": 11.2, "Mg": 5.4, "Rh": 24.9}}, "structure": {"cell": {"a": 4.473, "c": 6.358}, "sites": [["Ca", "1a", 0, 0, 0], ["Mg", "1b", 0, 0, 0.5], ["Mg", "1c", 0.5, 0.5, 0], ["Mg", "1d", 0.5, 0.5, 0.5], ["Rh", "4i", 0, 0.5, 0.2653]], "relaxed_in": "r²SCAN", "starting_structure": "a calculated one from the Alexandria database"}, "ground_state": {"method": "r²SCAN", "program": "our DFT code", "energy_above_hull_meV_per_atom": 82, "magnetic_order": "none"}, "run_times": {"this_property": ["Our DFT code, r²SCAN single point with Bader charges (8 atoms, 720 k-points): 22 s on 4 vCPUs (Intel Xeon)."]}}